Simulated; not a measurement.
{"formula": "FeNi2Rh", "space_group": "I4/mmm", "property": "orbital make-up of the electronic states", "method": {"name": "r²SCAN, with Löwdin's projections of the states", "program": "our DFT code", "known_error": "In our tests on 61 crystals, our DFT code and VASP agreed within 0.05 eV on a centre and 1 point on a share nine times in ten, but another choice of orbitals often changes a share by 10 to 60% of itself, and typically moves a centre by 0.1 eV, or by 0.3 for an early metal's d and 0.7 for a metal's p."}, "notes": ["Our DFT code projects the states on free atoms' orbitals, made orthogonal by Löwdin's method, and our own script averages over energy, so counts and shares are approximate.", "A shell's centre is the mean energy of the middle 80% of its filled states, over all its element's atoms, and its marks are the means around their 10% and 90% points. Its count includes its share of the bonds, so a formally empty shell has one too.", "Energies are from the Fermi level, and states are counted down to −12 eV. A shell may have gaps between its marks, so its centre is a mean and needn't be a level. Weight in a distant band can pull a mark far out, and the centre too.", "Densities of states are of both spins, and are converged to about 5%, except beside narrow peaks and in dips. Those at the Fermi level are averaged over about 0.1 eV, so beside a steep edge they take in its tail.", "The rest of the states lies in shells that aren't named, such as most elements' outer s, or in no orbital, as between the atoms. Most metals' empty p shells aren't projected on, so their neighbours' counts and shares take in part of that weight.", "The remaining notes are on the crystal's structure and ground state.", "r²SCAN puts the magnetic metals Cr, Fe and Co too low in energy beside many of their compounds, so one that has been made can seem unstable, most of all where that element is among its competing phases.", "r²SCAN can give a metal moments that are too large, or that the real one lacks, and can choose the wrong order."], "caution": "The crystal's structure or ground state is in some doubt; see the notes after the results.", "values": {"filled_shells": {"Fe 3d": {"electrons_per_atom": 6.5, "centre_eV": -3.45, "lower_mark_eV": -5.3, "upper_mark_eV": -1.1}, "Ni 3d": {"electrons_per_atom": 8.8, "centre_eV": -2.23, "lower_mark_eV": -4.2, "upper_mark_eV": -0.8}, "Rh 4d": {"electrons_per_atom": 8.4, "centre_eV": -3.09, "lower_mark_eV": -5.3, "upper_mark_eV": -0.8}}, "states_at_the_fermi_level_per_eV_per_atom": 0.38, "mean_states_per_eV_per_atom_in_ranges_from_the_fermi_level": {"−1.5 to 0 eV": 1.46, "−0.3 to 0 eV": 0.53, "0 to 0.3 eV": 0.42, "0 to 1.5 eV": 0.87}, "shares_at_the_fermi_level_percent": {"Ni 3d": 43, "Rh 4d": 23, "Fe 3d": 11, "the rest": 23}, "states_at_the_fermi_level_per_eV_per_atom_of_its_element": {"Fe 3d": 0.16, "Ni 3d": 0.33, "Rh 4d": 0.35}}, "structure": {"cell": {"a": 3.599, "c": 7.33}, "sites": [["Fe", "2a", 0, 0, 0], ["Ni", "4d", 0, 0.5, 0.25], ["Rh", "2b", 0, 0, 0.5]], "relaxed_in": "r²SCAN", "starting_structure": "a calculated one from the Alexandria database"}, "ground_state": {"method": "r²SCAN", "program": "our DFT code", "energy_above_hull_meV_per_atom": 20, "magnetic_order": "ferromagnetic"}, "notes_on_the_results": {"notes": ["Within 1.5 eV of the Fermi level the density of states, per eV and atom and averaged over about 0.1 eV, is highest (2.19) at the lower end of that range. Within 1.5 eV of the Fermi level it is lowest (0.37) at +0.05 eV.", "The remaining notes are on the crystal's structure and ground state.", "The crystal lies 20 meV per atom above another structure of this formula, one from Alexandria in space group P4/mmm.", "The ground state leaves out spin–orbit coupling, which is strong on Rh, and can change or remove the moments, and with them the order and any gap."]}, "run_times": {"this_property": ["Our DFT code, r²SCAN single point with density of states (4 atoms, 11×11×11 k-mesh, 20×20×20 k-mesh for the density of states, spin-polarised): 23 s on 16 vCPUs (Intel Xeon)."]}}